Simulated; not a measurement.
{"formula": "Zn2GeO4", "space_group": "P4_122", "property": "infrared spectrum", "method": {"name": "r²SCAN, from the harmonic vibrations at Γ and the Born charges", "program": "dft", "known_error": "In our tests of r²SCAN on 200 measured infrared and Raman lines of 41 crystals, half of the frequencies were within 1.6% and nine in ten within 7%, soft ones worst, but no intensity was compared with a measurement."}, "notes": ["By symmetry, the optical modes are 9A1 + 10B1 + 11B2, seen in Raman spectra alone; 11A2, seen in infrared spectra alone; and 20E, seen in both Raman and infrared spectra.", "Only a few kinds of bond are examined in naming a mode's motion, so it may also stretch others.", "The lines are at their harmonic, transverse frequencies. Stability away from Γ wasn't calculated. Intensities are areas, averaged over directions and for a mole of the formula as it's written. A relative one has the largest as 100, and is null where symmetry forbids the line. Brackets give the direction of the field that is absorbed. Only the main shares of the kinetic energy are given.", "The remaining notes are on the crystal's structure and ground state.", "The gap of an oxide of Zn, Cd, In or tetravalent Sn in r²SCAN is often half the real one."], "caution": "Some of these results are doubtful; see the notes after them.", "values": {"infrared_active_lines": 31, "strongest_line_cm-1": 436, "its_intensity_km_per_mol": 744, "total_intensity_km_per_mol": 4307, "highest_polar_longitudinal_frequency_cm-1": 710, "lines": [{"frequency_cm-1": 110, "symmetry": "A2 (∥ c)", "relative_intensity": 0, "raman_active": false, "kinetic_energy": "Zn 60%, Ge 27%"}, {"frequency_cm-1": 110, "symmetry": "B1", "relative_intensity": null, "raman_active": true, "kinetic_energy": "Zn 95%"}, {"frequency_cm-1": 114, "symmetry": "B2", "relative_intensity": null, "raman_active": true, "kinetic_energy": "Zn 61%, Ge 27%"}, {"frequency_cm-1": 115, "symmetry": "E (⊥ c)", "relative_intensity": 0, "raman_active": true, "kinetic_energy": "Zn 79%, Ge 16%"}, {"frequency_cm-1": 119, "symmetry": "A1", "relative_intensity": null, "raman_active": true, "kinetic_energy": "Zn 82%"}, {"frequency_cm-1": 128, "symmetry": "B1", "relative_intensity": null, "raman_active": true, "kinetic_energy": "Zn 49%, Ge 41%"}, {"frequency_cm-1": 155, "symmetry": "E (⊥ c)", "relative_intensity": 2, "raman_active": true, "kinetic_energy": "Zn 75%, Ge 19%"}, {"frequency_cm-1": 156, "symmetry": "B2", "relative_intensity": null, "raman_active": true, "kinetic_energy": "Zn 88%"}, {"frequency_cm-1": 161, "symmetry": "A2 (∥ c)", "relative_intensity": 1, "raman_active": false, "kinetic_energy": "Zn 79%"}, {"frequency_cm-1": 161, "symmetry": "E (⊥ c)", "relative_intensity": 2, "raman_active": true, "kinetic_energy": "Zn 83%"}, {"frequency_cm-1": 169, "symmetry": "A2 (∥ c)", "relative_intensity": 0, "raman_active": false, "kinetic_energy": "Zn 89%"}, {"frequency_cm-1": 170, "symmetry": "E (⊥ c)", "relative_intensity": 2, "raman_active": true, "kinetic_energy": "Zn 75%, Ge 19%"}, {"frequency_cm-1": 172, "symmetry": "B1", "relative_intensity": null, "raman_active": true, "kinetic_energy": "Zn 93%"}, {"frequency_cm-1": 181, "symmetry": "B2", "relative_intensity": null, "raman_active": true, "kinetic_energy": "Zn 68%, Ge 25%"}, {"frequency_cm-1": 182, "symmetry": "E (⊥ c)", "relative_intensity": 0, "raman_active": true, "kinetic_energy": "Zn 86%"}, {"frequency_cm-1": 188, "symmetry": "A1", "relative_intensity": null, "raman_active": true, "kinetic_energy": "Zn 78%, Ge 20%"}, {"frequency_cm-1": 208, "symmetry": "A2 (∥ c)", "relative_intensity": 8, "raman_active": false, "kinetic_energy": "Zn 45%, Ge 32%, O 23%"}, {"frequency_cm-1": 212, "symmetry": "E (⊥ c)", "relative_intensity": 0, "raman_active": true, "kinetic_energy": "Ge 46%, Zn 35%, O 19%"}, {"frequency_cm-1": 256, "symmetry": "B2", "relative_intensity": null, "raman_active": true, "kinetic_energy": "Ge 55%, Zn 41%"}, {"frequency_cm-1": 262, "symmetry": "A2 (∥ c)", "relative_intensity": 6, "raman_active": false, "kinetic_energy": "O 88%", "motion": "stretches Zn–O"}, {"frequency_cm-1": 262, "symmetry": "E (⊥ c)", "relative_intensity": 19, "raman_active": true, "kinetic_energy": "O 63%, Zn 23%", "motion": "stretches Zn–O"}, {"frequency_cm-1": 270, "symmetry": "B1", "relative_intensity": null, "raman_active": true, "kinetic_energy": "Zn 49%, Ge 38%"}, {"frequency_cm-1": 273, "symmetry": "A1", "relative_intensity": null, "raman_active": true, "kinetic_energy": "Ge 53%, Zn 31%, O 16%"}, {"frequency_cm-1": 301, "symmetry": "E (⊥ c)", "relative_intensity": 46, "raman_active": true, "kinetic_energy": "O 47%, Zn 41%", "motion": "stretches Zn–O"}, {"frequency_cm-1": 306, "symmetry": "A2 (∥ c)", "relative_intensity": 26, "raman_active": false, "kinetic_energy": "Zn 51%, Ge 28%, O 21%"}, {"frequency_cm-1": 312, "symmetry": "A1", "relative_intensity": null, "raman_active": true, "kinetic_energy": "O 94%", "motion": "stretches Zn–O"}, {"frequency_cm-1": 317, "symmetry": "E (⊥ c)", "relative_intensity": 0, "raman_active": true, "kinetic_energy": "Ge 41%, O 35%, Zn 24%"}, {"frequency_cm-1": 320, "symmetry": "B2", "relative_intensity": null, "raman_active": true, "kinetic_energy": "O 87%", "motion": "stretches Zn–O"}, {"frequency_cm-1": 339, "symmetry": "B1", "relative_intensity": null, "raman_active": true, "kinetic_energy": "O 92%", "motion": "stretches Zn–O"}, {"frequency_cm-1": 344, "symmetry": "B2", "relative_intensity": null, "raman_active": true, "kinetic_energy": "O 88%", "motion": "stretches Zn–O"}, {"frequency_cm-1": 358, "symmetry": "E (⊥ c)", "relative_intensity": 7, "raman_active": true, "kinetic_energy": "O 92%", "motion": "stretches Zn–O"}, {"frequency_cm-1": 376, "symmetry": "A2 (∥ c)", "relative_intensity": 89, "raman_active": false, "kinetic_energy": "O 67%, Ge 27%", "motion": "stretches Zn–O"}, {"frequency_cm-1": 383, "symmetry": "B2", "relative_intensity": null, "raman_active": true, "kinetic_energy": "O 36%, Ge 35%, Zn 29%"}, {"frequency_cm-1": 386, "symmetry": "E (⊥ c)", "relative_intensity": 34, "raman_active": true, "kinetic_energy": "O 59%, Ge 33%"}, {"frequency_cm-1": 396, "symmetry": "A1", "relative_intensity": null, "raman_active": true, "kinetic_energy": "O 92%"}, {"frequency_cm-1": 413, "symmetry": "E (⊥ c)", "relative_intensity": 83, "raman_active": true, "kinetic_energy": "O 85%", "motion": "stretches Zn–O"}, {"frequency_cm-1": 417, "symmetry": "A2 (∥ c)", "relative_intensity": 3, "raman_active": false, "kinetic_energy": "O 75%, Ge 19%", "motion": "stretches Zn–O"}, {"frequency_cm-1": 424, "symmetry": "B1", "relative_intensity": null, "raman_active": true, "kinetic_energy": "O 93%", "motion": "stretches Zn–O"}, {"frequency_cm-1": 436, "symmetry": "E (⊥ c)", "relative_intensity": 100, "raman_active": true, "kinetic_energy": "O 84%", "motion": "stretches Zn–O"}, {"frequency_cm-1": 452, "symmetry": "A2 (∥ c)", "relative_intensity": 0, "raman_active": false, "kinetic_energy": "O 98%", "motion": "stretches Ge–O"}, {"frequency_cm-1": 475, "symmetry": "B2", "relative_intensity": null, "raman_active": true, "kinetic_energy": "O 64%, Ge 36%", "motion": "stretches Ge–O and Zn–O"}, {"frequency_cm-1": 489, "symmetry": "E (⊥ c)", "relative_intensity": 33, "raman_active": true, "kinetic_energy": "O 92%", "motion": "stretches Zn–O"}, {"frequency_cm-1": 508, "symmetry": "B1", "relative_intensity": null, "raman_active": true, "kinetic_energy": "O 95%", "motion": "stretches Ge–O"}, {"frequency_cm-1": 512, "symmetry": "B2", "relative_intensity": null, "raman_active": true, "kinetic_energy": "O 97%", "motion": "stretches Zn–O and Ge–O"}, {"frequency_cm-1": 525, "symmetry": "B1", "relative_intensity": null, "raman_active": true, "kinetic_energy": "O 94%", "motion": "stretches Zn–O"}, {"frequency_cm-1": 529, "symmetry": "E (⊥ c)", "relative_intensity": 0, "raman_active": true, "kinetic_energy": "O 99%", "motion": "stretches Ge–O"}, {"frequency_cm-1": 534, "symmetry": "A1", "relative_intensity": null, "raman_active": true, "kinetic_energy": "O 96%", "motion": "stretches Zn–O and Ge–O"}, {"frequency_cm-1": 536, "symmetry": "A2 (∥ c)", "relative_intensity": 52, "raman_active": false, "kinetic_energy": "O 85%", "motion": "stretches Zn–O and Ge–O"}, {"frequency_cm-1": 543, "symmetry": "B1", "relative_intensity": null, "raman_active": true, "kinetic_energy": "O 94%", "motion": "stretches Zn–O"}, {"frequency_cm-1": 554, "symmetry": "E (⊥ c)", "relative_intensity": 10, "raman_active": true, "kinetic_energy": "O 92%", "motion": "stretches Zn–O and Ge–O"}, {"frequency_cm-1": 557, "symmetry": "A1", "relative_intensity": null, "raman_active": true, "kinetic_energy": "O 98%", "motion": "stretches Zn–O"}, {"frequency_cm-1": 589, "symmetry": "A2 (∥ c)", "relative_intensity": 3, "raman_active": false, "kinetic_energy": "O 92%", "motion": "stretches Zn–O and Ge–O"}, {"frequency_cm-1": 593, "symmetry": "E (⊥ c)", "relative_intensity": 44, "raman_active": true, "kinetic_energy": "O 94%", "motion": "stretches Zn–O and Ge–O"}, {"frequency_cm-1": 611, "symmetry": "B2", "relative_intensity": null, "raman_active": true, "kinetic_energy": "O 97%", "motion": "stretches Ge–O and Zn–O"}, {"frequency_cm-1": 617, "symmetry": "E (⊥ c)", "relative_intensity": 4, "raman_active": true, "kinetic_energy": "O 91%", "motion": "stretches Ge–O and Zn–O"}, {"frequency_cm-1": 625, "symmetry": "A1", "relative_intensity": null, "raman_active": true, "kinetic_energy": "O 94%", "motion": "stretches Ge–O"}, {"frequency_cm-1": 652, "symmetry": "B1", "relative_intensity": null, "raman_active": true, "kinetic_energy": "O 99%", "motion": "stretches Ge–O"}, {"frequency_cm-1": 659, "symmetry": "E (⊥ c)", "relative_intensity": 0, "raman_active": true, "kinetic_energy": "O 95%", "motion": "stretches Ge–O and Zn–O"}, {"frequency_cm-1": 704, "symmetry": "E (⊥ c)", "relative_intensity": 1, "raman_active": true, "kinetic_energy": "O 97%", "motion": "stretches Zn–O and Ge–O"}, {"frequency_cm-1": 711, "symmetry": "B2", "relative_intensity": null, "raman_active": true, "kinetic_energy": "O 99%", "motion": "stretches Zn–O and Ge–O"}, {"frequency_cm-1": 722, "symmetry": "A1", "relative_intensity": null, "raman_active": true, "kinetic_energy": "O 99%", "motion": "stretches Zn–O and Ge–O"}]}, "structure": {"cell": {"a": 5.935, "c": 8.256}, "sites": [["Zn", "4a", 0, 0.2427, 0], ["Zn", "4c", 0.2513, 0.2513, 0.375], ["Ge", "4b", 0.5, 0.2476, 0], ["O", "8d", 0.0326, 0.271, 0.7466], ["O", "8d", 0.2707, 0.4816, 0.9805]], "relaxed_in": "r²SCAN", "starting_structure": "a calculated one from the Open Quantum Materials Database"}, "ground_state": {"method": "r²SCAN", "program": "dft", "energy_above_hull_meV_per_atom": 0, "magnetic_order": "none"}, "notes_on_the_results": {"notes": ["The second strongest line, at 376 cm⁻¹, is 89% as strong as the strongest, so a small error could make them change places.", "The Born charges, as means over directions and each element's atoms, are 2.25 for Zn, 3.84 for Ge and −2.09 for O. A line's dipole needn't follow from the mean Born charges, since their principal values run from −2.48 to −1.71 for O."]}, "run_times": {"this_property": ["r²SCAN DFPT Γ-point phonons, permittivity and Born charges with their ground state (28 atoms, 64 k-points, further k-points of its own for the field's response): 2.4 min on 16 vCPUs (AMD EPYC)."]}}